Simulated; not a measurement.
{"formula": "Sr3Mg2As4", "space_group": "C2/m", "property": "optical response and colour of a metal", "method": {"name": "r²SCAN+rVV10", "program": "dft", "known_error": "In our tests on 21 metals, its reflectance near 633 nm missed the measured one by 4 percentage points in the median, but by 19 to 28 in copper, TiN and AuAl₂, and in an earlier test by 38 in VN."}, "notes": ["The spectrum is that of independent particles, without local fields or spin–orbit coupling. The free electrons' damping isn't calculated, but taken as 0.1 eV. The transitions between bands are smeared by 0.1 eV, and their lifetimes, which would smooth peaks and dips, are left out.", "A reflectance is a flat surface's at normal incidence, and the colour is that of its mirror reflection in daylight. They and ε are means over polarisations. The film is free-standing and has that mean ε, and the sunlight is AM1.5G. The sphere is far smaller than the wavelength, and a value for a range is a mean over photon energy."], "caution": "Some of these results are doubtful; see the notes after them.", "structure": {"cell": {"a": 16.299, "b": 4.422, "c": 7.064, "beta": 111.91}, "sites": [["Sr", "2a", 0, 0, 0], ["Sr", "4i", 0.1398, 0, 0.5617], ["Mg", "4i", 0.3246, 0, 0.021], ["As", "4i", 0.2084, 0, 0.2003], ["As", "4i", 0.4916, 0, 0.3165]], "relaxed_in": "r²SCAN+rVV10", "starting_structure": "a calculated one from the Alexandria database"}, "values": {"unscreened_plasma_energy_of_free_electrons_eV": null, "polarisation_of_plasmon_and_onset": "none, as they are those of the mean ε", "lowest_plasmon_eV": null, "interband_onset_eV": 1.43, "reflectance_percent": {"450 nm": 35, "550 nm": 31, "633 nm": 29, "650 nm": 29}, "permittivity_at_633_nm": {"ε1": 11, "ε2": 1.7}, "interband_ε2": {"0.5 eV": 0.83, "0.75 eV": 0.58, "1 eV": 0.6, "1.25 eV": 0.7, "1.5 eV": 1.0, "2 eV": 1.7, "3 eV": 8.3, "5 eV": 9.2}, "colour_CIELAB": {"L*": 62, "a*": -1, "b*": -6, "C*": 6}, "sunlight_absorbed_by_an_opaque_piece_percent": 72, "daylight_through_a_10_nm_film_percent": 61, "width_of_hyperbolic_range_eV": 0.0, "absorption_of_a_small_sphere_in_water_um2_per_um3": {"400 to 700 nm": 3.8, "700 to 1350 nm": 0.77}, "mean_interband_ε2_from_800_to_2500_nm": 0.73}, "ground_state": {"method": "r²SCAN+rVV10", "program": "dft", "energy_above_hull_meV_per_atom": 41, "magnetic_order": "none"}, "notes_on_the_results": {"notes": ["In this method it is a semimetal, whose few free carriers depend on how the Fermi level is smeared. Their plasma energy comes out about 0.9 eV (1.2 along c, 1.0 along b and 0.3 perpendicular to the bc plane), which is too rough to count as a value, and the plasmon gets none either.", "Up to 8 eV, the mean ε₂ of the transitions between bands has a local peak of 14 at 4.4 eV. It first reaches 1 at 1.43 eV.", "At 633 nm, depending on the polarisation, the reflectance runs from 26 to 32%, a contrast of 6 points.", "The absorption of a small sphere of it in water has no strong, clear peak between 0.5 and 5 eV, but rises to 55 μm² per μm³ by 5 eV. The sphere's plasmon needs ε₁ near −3.5 and a small ε₂.", "From 4.44 eV to 4.92 eV, ε₁ is negative for one polarisation and positive for another, and that is the widest of several such stretches. But to count as hyperbolic it has to be larger in size than ε₂ in both, and no such range is 0.05 eV wide. Within that stretch it comes nearest at 4.52 eV, where ε is −3.8 + 17i nearly perpendicular to the ab plane and 2.8 + 12i at 4° from a.", "The remaining notes are on the crystal's structure and ground state.", "The ground state's bands, in r²SCAN+rVV10, touch or overlap only slightly, and that functional can close a real gap."]}, "run_times": {"this_property": ["r²SCAN+rVV10 single point with independent-particle optics (9 atoms, 240 k-points, 60-point k-mesh for the optics, 137 bands, k·p interpolation between the k-points): 32 s on 16 vCPUs (AMD EPYC)."]}}